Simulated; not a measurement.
{"material": "amorphous La₀.₈Sn₀.₂O₁.₆ on GaN", "family": "amorphous insulators on GaN and silicon carbide", "design": {"channel": "GaN", "host": "La", "guest": "Sn", "share": 0.2, "nitrogen": 0}, "what": "one cell of amorphous La₀.₈Sn₀.₂O₁.₆", "formula": "La28Sn7O56", "method": "Quenched from the melt with the learned potential PET-MAD, which also gave the vibrations, and relaxed with its cell in r²SCAN (our DFT code). The gap with vibrations is from one snapshot, so its difference from the gap at rest is noisy. A gap is at Γ. It passes over one filled level for every 20 anions, and up to as many empty ones that are spread over fewer than ten atoms. The optical permittivity is from r²SCAN in VASP.", "check_against_measurements": {"summary": "Barriers for holes were compared with 18 photoemission values from three groups, mostly of simple oxides on GaN. A change of insulator within one group's values was 0.63 eV off, against 1.03 eV for predicting no change, but among the metal oxides alone it was hardly better than predicting no change. Barriers for electrons failed the same check (1.6 eV off, no better than no change), and oxynitrides, the interface's own dipole and the other properties are unchecked.", "properties": {"barrier for holes": {"bar": "missed, with an error in a change of 0.63 eV, where 0.5 was allowed and predicting no change gives 1.03", "least_change_taken_as_resolved": "0.65 eV"}}, "failed": {"barrier for electrons": "an error in a change of 1.63 eV, against a bar of 0.50 and 1.60 for predicting no change"}}, "known_limit": "Against 12 measured cases on GaN and SiC, ten of this method's conduction edges were within about 0.8 eV, as often high as low. MgO's was about 3 eV too low, and that of an oxide of Al and Ti 1.5 eV too high. So a change in the barrier for electrons between insulators was no better than predicting none.", "caveats": ["By our own rule, a cell is partly crystallised if its cations' strongest Bragg peak is over half a perfect crystal's. Glassy ones have 0.15 to 0.4 of it, and some lie between.", "The hybrid's gaps of these glasses can miss those of real films by about 2 eV either way. Silica's is 9.9 eV against a measured 8.9 (Afanas'ev and Stesmans, 2000), and MgO's barriers on GaN are 2.3 eV for holes and 0.1 for electrons, against a measured 1.2 and 2.8 (Supardan and colleagues, 2019)."], "quench_ps": 14.1, "partly_crystallised": false, "density_g_cm3": 5.99, "optical_permittivity_zz": 4.035, "gap_ev": {"r2scan": 3.839, "hse06": 3.995, "dielectric_dependent_pbe0": 4.719, "dielectric_dependent_pbe0_with_vibrations": 4.444}, "cations": {"La": {"anions_around": 6.393, "median_bond_angstrom": 2.463}, "Sn": {"anions_around": 5.286, "median_bond_angstrom": 2.055}}, "largest_force_left_ev_angstrom": 0.051, "structure_from_learned_potential": {"lattice_angstrom": [[11.582, 0.0, 0.0], [0.0, 11.582, 0.0], [0.0, 0.0, 11.582]], "sites_fractional": [["La", 0.1575, 0.1444, 0.0267], ["La", 0.0094, 0.3068, 0.7698], ["O", 0.0326, 0.9905, 0.0219], ["O", 0.7974, 0.6564, 0.35], ["La", 0.8574, 0.0364, 0.5753], ["O", 0.2395, 0.6849, 0.6868], ["Sn", 0.3603, 0.6869, 0.8121], ["O", 0.0123, 0.5109, 0.0953], ["La", 0.363, 0.8036, 0.555], ["Sn", 0.8299, 0.5451, 0.7683], ["O", 0.3947, 0.5176, 0.8488], ["O", 0.5148, 0.9073, 0.4811], ["La", 0.8953, 0.5118, 0.4614], ["Sn", 0.651, 0.2747, 0.4028], ["O", 0.8487, 0.3954, 0.8663], ["O", 0.4784, 0.7846, 0.895], ["O", 0.2879, 0.4323, 0.1105], ["La", 0.3781, 0.2763, 0.432], ["O", 0.8554, 0.1687, 0.7352], ["O", 0.8496, 0.0367, 0.2491], ["Sn", 0.8922, 0.6213, 0.0182], ["O", 0.7424, 0.9218, 0.9301], ["O", 0.6649, 0.875, 0.2754], ["O", 0.688, 0.9375, 0.6359], ["O", 0.3104, 0.8788, 0.3426], ["O", 0.7076, 0.4357, 0.4558], ["O", 0.7886, 0.1872, 0.4611], ["O", 0.4942, 0.693, 0.6782], ["O", 0.2004, 0.6763, 0.2197], ["O", 0.0606, 0.3165, 0.9653], ["La", 0.5842, 0.5369, 0.9567], ["La", 0.6826, 0.2582, 0.8222], ["Sn", 0.3593, 0.3553, 0.7628], ["La", 0.5203, 0.0673, 0.6097], ["O", 0.9765, 0.6065, 0.865], ["La", 0.8763, 0.3374, 0.065], ["O", 0.5424, 0.1351, 0.3761], ["O", 0.2923, 0.1127, 0.5152], ["O", 0.3696, 0.4246, 0.5936], ["Sn", 0.1684, 0.7647, 0.368], ["O", 0.7694, 0.5211, 0.0887], ["La", 0.1363, 0.3915, 0.243], ["La", 0.9142, 0.0212, 0.8754], ["O", 0.0785, 0.8813, 0.2744], ["O", 0.0149, 0.2302, 0.2032], ["O", 0.6669, 0.47, 0.7492], ["O", 0.9528, 0.4882, 0.6531], ["O", 0.5271, 0.364, 0.3047], ["La", 0.1433, 0.8223, 0.0711], ["La", 0.6762, 0.7841, 0.4756], ["O", 0.2754, 0.2045, 0.2552], ["O", 0.875, 0.8553, 0.4872], ["O", 0.5455, 0.6301, 0.4135], ["O", 0.1052, 0.1286, 0.817], ["O", 0.5616, 0.0995, 0.8003], ["O", 0.2731, 0.9678, 0.0513], ["O", 0.0127, 0.1126, 0.4433], ["La", 0.88, 0.8335, 0.2797], ["O", 0.7985, 0.1696, 0.9824], ["O", 0.0487, 0.6615, 0.4523], ["La", 0.1709, 0.5023, 0.9537], ["La", 0.6654, 0.5304, 0.2668], ["Sn", 0.9015, 0.18, 0.3244], ["La", 0.9992, 0.7587, 0.6246], ["O", 0.5259, 0.0705, 0.104], ["O", 0.7929, 0.6742, 0.6485], ["O", 0.7779, 0.2971, 0.2619], ["O", 0.361, 0.9594, 0.714], ["O", 0.2866, 0.6583, 0.4452], ["La", 0.1914, 0.5121, 0.5521], ["O", 0.9299, 0.7658, 0.0934], ["La", 0.4245, 0.0059, 0.9267], ["O", 0.2375, 0.6949, 0.9371], ["La", 0.3727, 0.5823, 0.2671], ["O", 0.2806, 0.4376, 0.3717], ["O", 0.5616, 0.2736, 0.561], ["O", 0.5218, 0.5731, 0.1368], ["O", 0.754, 0.6517, 0.8957], ["La", 0.7165, 0.0258, 0.098], ["La", 0.6582, 0.8093, 0.7931], ["La", 0.4409, 0.2771, 0.1108], ["La", 0.5568, 0.5063, 0.5839], ["O", 0.1896, 0.4065, 0.756], ["La", 0.1792, 0.048, 0.35], ["O", 0.0505, 0.4041, 0.4236], ["O", 0.5873, 0.3431, 0.9846], ["O", 0.1562, 0.8724, 0.522], ["O", 0.9914, 0.9348, 0.7059], ["La", 0.1828, 0.0279, 0.6662], ["O", 0.3423, 0.1896, 0.9662], ["La", 0.4878, 0.9653, 0.2885]]}, "structure_after_r2scan": {"lattice_angstrom": [[11.879, -0.006, -0.122], [-0.006, 11.606, 0.168], [-0.122, 0.168, 11.296]], "sites_fractional": [["La", 0.1716, 0.1568, 0.0108], ["La", 0.005, 0.3079, 0.7658], ["O", 0.0471, 0.0107, 0.0329], ["O", 0.7959, 0.66, 0.3406], ["La", 0.8654, 0.0299, 0.5836], ["O", 0.2486, 0.6762, 0.6904], ["Sn", 0.3664, 0.6847, 0.8203], ["O", 0.0069, 0.512, 0.1037], ["La", 0.3654, 0.7976, 0.5548], ["Sn", 0.8301, 0.5483, 0.7637], ["O", 0.397, 0.5116, 0.8666], ["O", 0.5146, 0.8979, 0.4788], ["La", 0.8994, 0.5124, 0.4509], ["Sn", 0.649, 0.2706, 0.4062], ["O", 0.8485, 0.3968, 0.861], ["O", 0.4893, 0.7733, 0.9075], ["O", 0.2793, 0.4325, 0.1135], ["La", 0.3778, 0.2648, 0.439], ["O", 0.8595, 0.1634, 0.7412], ["O", 0.8478, 0.0342, 0.2418], ["Sn", 0.8939, 0.6253, 0.0197], ["O", 0.7307, 0.9285, 0.9402], ["O", 0.6559, 0.8841, 0.2662], ["O", 0.6917, 0.9366, 0.6361], ["O", 0.3034, 0.8823, 0.3324], ["O", 0.7118, 0.4303, 0.4557], ["O", 0.7785, 0.1728, 0.4633], ["O", 0.4927, 0.6806, 0.6876], ["O", 0.2017, 0.6816, 0.2119], ["O", 0.0579, 0.3194, 0.9667], ["La", 0.5954, 0.5379, 0.9484], ["La", 0.6895, 0.2569, 0.8122], ["Sn", 0.3378, 0.3685, 0.7921], ["La", 0.531, 0.0586, 0.605], ["O", 0.9751, 0.6096, 0.8634], ["La", 0.8761, 0.3384, 0.066], ["O", 0.5374, 0.1322, 0.3844], ["O", 0.2803, 0.1079, 0.5224], ["O", 0.3719, 0.3929, 0.6242], ["Sn", 0.1693, 0.7638, 0.3654], ["O", 0.771, 0.5257, 0.09], ["La", 0.1388, 0.3767, 0.2515], ["La", 0.9112, 0.0172, 0.8942], ["O", 0.0753, 0.8794, 0.2708], ["O", 0.0025, 0.2363, 0.2136], ["O", 0.6691, 0.4739, 0.745], ["O", 0.9501, 0.4972, 0.6478], ["O", 0.5245, 0.3588, 0.3084], ["La", 0.1504, 0.8352, 0.0675], ["La", 0.6794, 0.7842, 0.468], ["O", 0.2669, 0.2009, 0.2601], ["O", 0.8778, 0.8547, 0.4828], ["O", 0.5465, 0.624, 0.4092], ["O", 0.1131, 0.1403, 0.807], ["O", 0.5611, 0.1033, 0.7996], ["O", 0.2763, 0.9806, 0.0026], ["O", 0.0035, 0.1118, 0.4476], ["La", 0.8823, 0.8356, 0.2691], ["O", 0.8002, 0.1711, 0.9831], ["O", 0.0533, 0.6596, 0.4506], ["La", 0.1558, 0.5171, 0.9619], ["La", 0.6613, 0.5277, 0.2671], ["Sn", 0.8895, 0.174, 0.3261], ["La", 0.997, 0.7546, 0.6245], ["O", 0.5083, 0.0885, 0.1025], ["O", 0.7903, 0.68, 0.6456], ["O", 0.7642, 0.2864, 0.2577], ["O", 0.3757, 0.9462, 0.7165], ["O", 0.2884, 0.6552, 0.4415], ["La", 0.1927, 0.5115, 0.5514], ["O", 0.9421, 0.7753, 0.0749], ["La", 0.4448, 0.9897, 0.9185], ["O", 0.2463, 0.7008, 0.9431], ["La", 0.3664, 0.5777, 0.2594], ["O", 0.2878, 0.4332, 0.3831], ["O", 0.5678, 0.2726, 0.5683], ["O", 0.5135, 0.5343, 0.1291], ["O", 0.761, 0.6546, 0.8935], ["La", 0.6999, 0.043, 0.1035], ["La", 0.6628, 0.809, 0.7959], ["La", 0.4508, 0.3041, 0.1067], ["La", 0.5546, 0.4974, 0.5807], ["O", 0.181, 0.4203, 0.7661], ["La", 0.1662, 0.0472, 0.3573], ["O", 0.0574, 0.4073, 0.434], ["O", 0.5917, 0.3425, 0.9744], ["O", 0.158, 0.8695, 0.5235], ["O", 0.994, 0.9255, 0.7222], ["La", 0.1894, 0.0116, 0.6816], ["O", 0.3474, 0.2456, 0.9126], ["La", 0.4784, 0.9687, 0.2857]]}, "run_times": ["r²SCAN and HSE06 on the channel's crystal in our DFT code (4 atoms): 11 s on 16 vCPUs (Intel Xeon).", "melt, quench and vibrations of the glass with PET-MAD, 6 runs (91 atoms): 1,310 to 1,636 s each on 4 vCPUs (AMD EPYC).", "r²SCAN relaxation of the glass in our DFT code, 6 runs (91 atoms): 396 to 929 s each on 16 vCPUs (Intel Xeon).", "levels of the glass in our DFT code, once with HSE06 and twice with dielectric-dependent PBE0, 6 runs (91 atoms): 290 to 1,377 s each on 16 vCPUs (Intel Xeon).", "melt and quench of the insulator on the channel with PET-MAD, 10 runs (281 atoms): 1,137 to 1,614 s each on 16 vCPUs (AMD EPYC).", "r²SCAN relaxation of the stack in our DFT code, 10 runs (371 atoms): 678 to 2,433 s each on 16 vCPUs (AMD EPYC, Intel Xeon)."]}